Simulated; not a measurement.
{"formula": "Mg3Ga2S6", "space_group": "R3", "property": "Seebeck coefficient against doping and temperature", "of": {"carriers": "electrons"}, "method": {"name": "Boltzmann equation at a constant relaxation time, on HSE06's bands with spin–orbit coupling, as our own script fitted them to its levels and r²SCAN's", "program": "The DFT code and BoltzTraP2 26.3.1", "known_error": "In our only tests with gaps over 1 eV in r²SCAN, on three oxides and TiCoSb, whose gaps reach 2.2 eV, it fell short of all 14 measured coefficients, typically by a third."}, "notes": ["BoltzTraP2 interpolated the bands from 119 k-points that symmetry leaves distinct, and misses further points near the edges by about 1 meV.", "Each mass is that of one parabolic band with as many electrons and the same conductivity or Seebeck coefficient.", "The values without an axis are for grains of all orientations side by side.", "While one sign of carrier conducts, the coefficient depends on how the relaxation time changes with energy, and not on its length. The second set of values has scattering in proportion to the density of states, which in doped crystals missed measurements by more, nearly always falling short, and sometimes had the wrong sign.", "The highest power factor is sought among the dopings of 10¹⁷ to 10²¹ per cm³ that give the coefficient the carriers' own sign, and leave the Fermi level within 0.5 eV of the gap.", "Doping only moves the Fermi level in the static crystal's bands, which is crude at 10²¹ per cm³. Phonon drag and polarons are left out, and whether the crystal can be so doped or so heated isn't calculated.", "The remaining notes are on the crystal's structure and ground state.", "The gap in r²SCAN is typically 20 to 30% too narrow, by our tests."], "caution": "Some of these results are doubtful; see the notes after them.", "values": {"net_doping_per_cm3": [1e+18, 1e+19, 1e+20, 1e+21], "seebeck_coefficient_microvolt_per_K": {"300 K": [-357, -172, -51, null], "600 K": [-449, -256, -97, null], "900 K": [-505, -310, -136, null]}, "seebeck_coefficient_with_scattering_by_density_of_states_microvolt_per_K": {"300 K": [-305, -128, -23, null], "600 K": [-393, -202, -51, null], "900 K": [-444, -250, -78, null]}, "seebeck_coefficient_by_axis_microvolt_per_K": {"a": {"300 K": [-358, -172, -51, null], "600 K": [-450, -256, -97, null], "900 K": [-506, -310, -135, null]}, "c": {"300 K": [-357, -172, -50, null], "600 K": [-449, -255, -97, null], "900 K": [-505, -309, -136, null]}}, "conductivity_over_relaxation_time_1e18_per_ohm_m_s": {"300 K": [0.077, 0.76, 6.4, null], "600 K": [0.071, 0.7, 6.1, null], "900 K": [0.065, 0.64, 5.7, null]}, "conductivity_over_relaxation_time_by_axis_1e18_per_ohm_m_s": {"a": {"300 K": [0.078, 0.76, 6.5, null], "600 K": [0.072, 0.71, 6.2, null], "900 K": [0.066, 0.65, 5.8, null]}, "c": {"300 K": [0.076, 0.74, 6.2, null], "600 K": [0.07, 0.69, 6.0, null], "900 K": [0.064, 0.63, 5.6, null]}}, "fermi_level_above_the_conduction_band_bottom_eV": {"300 K": [-0.04, 0.03, 0.2, null], "600 K": [-0.14, -0.01, 0.19, null], "900 K": [-0.27, -0.08, 0.16, null]}, "conductivity_mass_in_electron_masses": {"300 K": [0.36, 0.37, 0.44, null], "600 K": [0.4, 0.4, 0.46, null], "900 K": [0.43, 0.44, 0.49, null]}, "seebeck_mass_in_electron_masses": {"300 K": [0.35, 0.35, 0.37, null], "600 K": [0.36, 0.36, 0.37, null], "900 K": [0.37, 0.37, 0.38, null]}, "highest_power_factor_over_relaxation_time_1e10_W_per_m_K2_s": {"300 K": 2.3, "600 K": 6.2, "900 K": 11}, "doping_at_that_power_factor_per_cm3": {"300 K": 2e+19, "600 K": 5e+19, "900 K": 8e+19}, "seebeck_coefficient_at_that_power_factor_microvolt_per_K": {"300 K": -138, "600 K": -140, "900 K": -148}, "gap_of_these_bands_eV": 3.21}, "structure": {"cell": {"a": 6.847, "c": 18.776}, "sites": [["Mg", "9b", 0.0048, 0.3163, 0], ["Ga", "3a", 0, 0, 0.1697], ["Ga", "3a", 0, 0, 0.5062], ["S", "3a", 0, 0, 0.2916], ["S", "3a", 0, 0, 0.6289], ["S", "3a", 0, 0, 0.9505], ["S", "9b", 0.0366, 0.3352, 0.1314]], "relaxed_in": "r²SCAN", "starting_structure": "a calculated one, made by putting other elements into a structure from the Materials Project or the Crystallography Open Database and relaxing it with the learned potential PET-OMat"}, "ground_state": {"method": "r²SCAN", "program": "dft", "energy_above_hull_meV_per_atom": 54, "magnetic_order": "none"}, "notes_on_the_results": {"notes": ["The bands are r²SCAN's, corrected by a fit to HSE06's own levels at 45 k-points. Near the edges the fit misses a point that is left out of it by about 2 meV, on average.", "The bands have a gap of 3.21 eV, against a gap of 2.57 eV in r²SCAN with spin–orbit coupling.", "Within 0.3 eV of their bottom, the conduction bands have minima at Γ (one valley).", "A null Seebeck coefficient at one doping is where the Fermi level would lie over 0.5 eV beyond the gap, which wasn't calculated."]}, "run_times": {"this_property": ["r²SCAN+SOC single point with band energies, 4 runs (11 atoms, 50 k-points): from 6 s (bands at 4 k-points) to 22 s (bands at 97 k-points) on 16 vCPUs, summing to 52 s.", "Gaussian-process model of a hybrid's correction to the bands, 3 runs: 2 s each on 4 vCPUs (AMD EPYC), summing to 6 s.", "HSE06+SOC single point with band energies, 2 runs (11 atoms, 16 k-points, light settings): 2.3 min (bands at 18 k-points) and 8.1 min (bands at 23 k-points) on 16 vCPUs.", "BoltzTraP2, band interpolation and Boltzmann transport (11 atoms, 14 bands, 119 irreducible k-points): 7 s on 4 vCPUs (AMD EPYC).", "BoltzTraP2, band interpolation and search for valleys (11 atoms, 14 bands, 119 irreducible k-points): 3 s on 4 vCPUs (AMD EPYC).", "Together these used 3.0 vCPU-hours."]}}